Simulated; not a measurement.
{"formula": "Rh6AuGa5", "space_group": "Cmmm", "property": "plasma frequency and Fermi velocity", "method": {"name": "r²SCAN", "program": "The DFT code and BoltzTraP2 26.3.1", "known_error": "In our tests on 28 metals, its plasma frequencies missed the measured ones by 13% in the median and were mostly too high, most of all in the magnets Fe and FeSn, at 1.7 and 2.6 times the measured."}, "notes": ["BoltzTraP2 interpolated the bands from 516 irreducible k-points. The sums over the Fermi surface are at 300 K, without spin–orbit coupling. The plasma frequency is Drude's, unscreened. All electrons are taken to have one mean free path λ, which isn't calculated. Correlations that make electrons heavier are left out."], "structure": {"cell": {"a": 4.266, "b": 12.82, "c": 6.114}, "sites": [["Rh", "4k", 0, 0, 0.2686], ["Rh", "8n", 0, 0.3269, 0.2542], ["Au", "2b", 0.5, 0, 0], ["Ga", "2c", 0.5, 0, 0.5], ["Ga", "4i", 0, 0.1612, 0], ["Ga", "4j", 0, 0.1668, 0.5]], "relaxed_in": "r²SCAN", "starting_structure": "a calculated one from the Alexandria database"}, "values": {"plasma_frequency_eV": 4.05, "rms_fermi_velocity_1e5_m_per_s": 6.18, "resistivity_times_mean_free_path_1e-16_ohm_m2": 21.7, "lowest_plasma_frequency_eV": 3.88, "highest_plasma_frequency_eV": 4.21, "resistivity_times_mean_free_path_along_best_axis_1e-16_ohm_m2": 20.7, "resistivity_times_mean_free_path_along_worst_axis_1e-16_ohm_m2": 22.9}, "ground_state": {"method": "r²SCAN", "program": "dft", "energy_above_hull_meV_per_atom": 20, "magnetic_order": "none"}, "notes_on_the_results": {"notes": ["The plasma frequency is 4.21 eV along a, 4.07 along c and 3.88 along b, with a root mean square of 4.05. On their own k-mesh, these sums have 0.23 states per eV and atom at the Fermi level.", "The resistivity times λ is 20.7 × 10⁻¹⁶ Ω m² along a, 21.5 along c and 22.9 along b, with a harmonic mean of 21.7."]}, "run_times": {"this_property": ["r²SCAN single point with band energies, 5 runs (12 atoms, 270 k-points): from 13 s (bands at 88 k-points) to 30 s (bands at 320 k-points) on 16 vCPUs (AMD EPYC), summing to 95 s.", "BoltzTraP2, band interpolation and Boltzmann transport, 3 runs (12 atoms, 7 bands): from 6 s (88 irreducible k-points) to 9 s (516 irreducible k-points) on 4 vCPUs (AMD EPYC), summing to 22 s.", "Together these used 27 vCPU-minutes."]}}